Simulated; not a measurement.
{"formula": "KPtF6", "space_group": "R-3", "property": "optical response and colour of a metal", "method": {"name": "r²SCAN", "program": "dft", "known_error": "In our tests on 21 metals, its reflectance near 633 nm missed the measured one by 4 percentage points in the median, but by 19 to 28 in copper, TiN and AuAl₂, and in an earlier test by 38 in VN."}, "notes": ["The spectrum is that of independent particles, without local fields or spin–orbit coupling. The free electrons' damping isn't calculated, but taken as 0.1 eV. The transitions between bands are smeared by 0.1 eV, and their lifetimes, which would smooth peaks and dips, are left out.", "A reflectance is a flat surface's at normal incidence, and the colour is that of its mirror reflection in daylight. They and ε are means over polarisations. The film is free-standing and has that mean ε, and the sunlight is AM1.5G. The sphere is far smaller than the wavelength, and a value for a range is a mean over photon energy.", "These are the figures of the magnetic order that is given, and can change much with that order. The plasma energy and colour can be far off if the moments are false.", "The lowest plasmon is taken as the first energy at which ε₁ rises through zero with an ε₂ under 2, or under 5 if that zero is sharp. The strongest peak of energy loss can lie far higher.", "The remaining notes are on the crystal's structure and ground state.", "The ground state's two gaps alone don't show whether spin–orbit coupling has inverted the bands.", "Without a U, r²SCAN can turn an insulating oxide or halide with moments into a metal.", "The magnetic orders were compared without spin–orbit coupling, which is strong on Pt, and can change which is lowest.", "r²SCAN can give a metal moments that are too large, or that the real one lacks, and can choose the wrong order."], "caution": "The crystal's structure or ground state is in some doubt; see the notes after the results.", "structure": {"cell": {"a": 7.391, "c": 7.287}, "sites": [["K", "3a", 0, 0, 0], ["Pt", "3b", 0, 0, 0.5], ["F", "18f", 0.0599, 0.2301, 0.6545]], "relaxed_in": "r²SCAN", "starting_structure": "a calculated one from the Materials Cloud three-dimensional crystals database, as copied in the data set Massive Atomic Diversity"}, "values": {"unscreened_plasma_energy_of_free_electrons_eV": 0.75, "least_unscreened_plasma_energy_over_polarisations_eV": 0.61, "polarisation_of_plasmon_and_onset": "across c", "lowest_plasmon_eV": 0.72, "interband_onset_eV": null, "width_of_clear_window_above_plasmon_eV": 1.25, "reflectance_percent": {"450 nm": 10, "550 nm": 15, "633 nm": 12, "650 nm": 11}, "permittivity_at_633_nm": {"ε1": 4.1, "ε2": 0.75}, "interband_ε2": {"0.5 eV": 0.35, "0.75 eV": 0.0, "1 eV": 0.0, "1.25 eV": 0.0, "1.5 eV": 0.0, "2 eV": 0.89, "3 eV": 1.1, "5 eV": 0.0}, "colour_CIELAB": {"L*": 44, "a*": -12, "b*": 11, "C*": 16}, "sunlight_absorbed_by_an_opaque_piece_percent": 89, "daylight_through_a_10_nm_film_percent": 82, "width_of_hyperbolic_range_eV": 0.08, "absorption_of_a_small_sphere_in_water_um2_per_um3": {"400 to 700 nm": 9.9, "700 to 1350 nm": 0.13}, "mean_interband_ε2_from_800_to_2500_nm": 0.01}, "ground_state": {"method": "r²SCAN", "program": "dft", "energy_above_hull_meV_per_atom": 0, "magnetic_order": "ferromagnetic", "kind_of_order_is_decided_in_this_method": false}, "notes_on_the_results": {"notes": ["The free electrons' plasma energy is 0.75 eV (0.8 across c and 0.6 along c). The plasmon is given for light polarised across c, where the crystal conducts best. With the transitions between bands, the lowest plasmon lies at 0.72 eV, where that polarisation's ε₁ rises through zero and ε₂, with the free electrons' part, is 0.17. By axis, the lowest plasmons are: 0.72 eV across c and 0.61 eV along c.", "Up to 8 eV, the mean ε₂ of the transitions between bands has local peaks of 2.6 at 2.4 eV, 0.71 at 3.9 eV, 4.7 at 6.2 eV and 12 at 7.4 eV. For light polarised across c, the ε₂ of the transitions between bands is already over 1 at 0.3 eV, the lowest energy that is looked at, so no onset is given. But it falls under 1 higher up. Counting only energies below 5 eV, it stays there longest from 3.01 eV, and that stretch ends at 5.82 eV. It stays under 1 from the plasmon up to 1.97 eV, which is a clear window of 1.25 eV.", "Between 0.5 and 5 eV, a small sphere of it in water absorbs with its most prominent peak at 0.52 eV, where its cross-section for each volume is 61 μm² per μm³ and ε is −3.6 + 0.63i for the polarisation that absorbs most. The sphere's plasmon needs ε₁ near −3.5 and a small ε₂.", "From 0.62 eV to 0.70 eV the crystal is hyperbolic: ε₁ is negative for one polarisation and positive for another, and in both larger in size than ε₂. The loss matters least at 0.65 eV, where ε is −0.86 + 0.24i across c and 0.53 + 0.13i along c. Its lower end is set by the positive ε₁, and just beyond it ε is 0.04 + 0.18i along c. Its upper end is set by the negative ε₁, and just beyond it ε is −0.14 + 0.18i across c.", "The remaining notes are on the crystal's structure and ground state.", "The magnetic order is undecided, since the lowest states are too close to rank with confidence.", "The Pt ions lie on a symmetry axis and, by a rough count from the net moment, may have their d level partly filled. Uniform strains that split it led to no clearly lower state, but no run started from a Jahn–Teller distortion that alternates from ion to ion. So r²SCAN could have missed a gap that needs such a distortion, or an order of the orbitals or charges."]}, "run_times": {"this_property": ["r²SCAN single point with independent-particle optics (8 atoms, 896 k-points, 41 empty bands, spin-polarised): 3.8 min on 16 vCPUs (AMD EPYC)."]}}